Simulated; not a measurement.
{"formula": "Ba8Ti3Nb4O24", "space_group": "P3m1", "property": "orbital make-up of the electronic states", "method": {"name": "r²SCAN, with Löwdin's projections of the states", "program": "our DFT code", "known_error": "In our tests on 61 crystals, our DFT code and VASP agreed within 0.05 eV on a centre and 1 point on a share nine times in ten, but another choice of orbitals often changes a share by 10 to 60% of itself, and typically moves a centre by 0.1 eV, or by 0.3 for an early metal's d and 0.7 for a metal's p."}, "notes": ["Our DFT code projects the states on free atoms' orbitals, made orthogonal by Löwdin's method, and our own script averages over energy, so counts and shares are approximate.", "A shell's centre is the mean energy of the middle 80% of its filled states, over all its element's atoms, and its marks are the means around their 10% and 90% points. Its count includes its share of the bonds, so a formally empty shell has one too.", "What a shell has below the lowest energy that is counted, as in the 2s bands of N, O and F, is left out, so its count can be short.", "Energies are from the valence-band top, and states are counted down to −12 eV, or −17 for Ba 5p. A shell may have gaps between its marks, so its centre is a mean and needn't be a level. Weight in a distant band can pull a mark far out, and the centre too.", "The shares of the highest filled and the lowest empty state are means over any states that are degenerate with them. Those within 0.3 eV can differ, since a flatter band nearby can outweigh that state.", "The rest of the states lies in shells that aren't named, such as most elements' outer s, or in no orbital, as between the atoms. Most metals' empty p shells aren't projected on, so their neighbours' counts and shares take in part of that weight.", "The empty d shell of Ba is projected on for the shares, and not for the counts.", "The d shell of Ba is wide enough to take in part of the neighbours' states, so its weight in the filled states can be too high.", "These states are calculated without spin–orbit coupling, which would split Ba 5p.", "The remaining notes are on the crystal's structure and ground state.", "The gap in r²SCAN is typically 20 to 30% too narrow, by our tests."], "values": {"filled_shells": {"Ba 5p": {"electrons_per_atom": 5.9, "centre_eV": -10.45, "lower_mark_eV": -10.9, "upper_mark_eV": -9.1}, "Ti 3d": {"electrons_per_atom": 2.0, "centre_eV": -2.98, "lower_mark_eV": -4.1, "upper_mark_eV": -1.6}, "Nb 4d": {"electrons_per_atom": 2.6, "centre_eV": -3.46, "lower_mark_eV": -4.9, "upper_mark_eV": -2.2}, "O 2p": {"electrons_per_atom": 5.0, "centre_eV": -2.04, "lower_mark_eV": -4.0, "upper_mark_eV": -0.6}}, "shares_within_0.3_eV_of_the_valence_band_top_percent": {"O 2p": 96, "Ba 5d": 2, "Ti 3d": 1, "the rest": 2}, "shares_within_0.3_eV_of_the_conduction_band_bottom_percent": {"Ti 3d": 70, "Nb 4d": 16, "O 2p": 10, "Ba 5d": 3, "the rest": 1}, "shares_of_the_highest_filled_state_percent": {"O 2p": 99, "the rest": 1}, "shares_of_the_lowest_empty_state_percent": {"Ti 3d": 68, "Nb 4d": 16, "O 2p": 9, "Ba 5d": 5, "the rest": 2}}, "structure": {"cell": {"a": 5.78, "c": 19.007}, "sites": [["Ba", "1a", 0, 0, 0], ["Ba", "1a", 0, 0, 0.2274], ["Ba", "1a", 0, 0, 0.5985], ["Ba", "1b", "1/3", "2/3", 0.0988], ["Ba", "1b", "1/3", "2/3", 0.4857], ["Ba", "1b", "1/3", "2/3", 0.7122], ["Ba", "1c", "2/3", "1/3", 0.3537], ["Ba", "1c", "2/3", "1/3", 0.8611], ["Ti", "1a", 0, 0, 0.4162], ["Ti", "1c", "2/3", "1/3", 0.531], ["Ti", "1c", "2/3", "1/3", 0.6717], ["Nb", "1a", 0, 0, 0.79], ["Nb", "1b", "1/3", "2/3", 0.2929], ["Nb", "1b", "1/3", "2/3", 0.9177], ["Nb", "1c", "2/3", "1/3", 0.1583], ["O", "3d", 0.1661, 0.8339, 0.3559], ["O", "3d", 0.1647, 0.8353, 0.841], ["O", "3d", 0.4918, 0.5082, 0.9666], ["O", "3d", 0.4964, 0.5036, 0.2356], ["O", "3d", 0.5188, 0.4812, 0.5985], ["O", "3d", 0.831, 0.169, 0.1146], ["O", "3d", 0.8336, 0.1664, 0.7221], ["O", "3d", 0.8356, 0.1644, 0.4744]], "relaxed_in": "r²SCAN", "starting_structure": "a calculated one from the Materials Project"}, "ground_state": {"method": "r²SCAN", "program": "our DFT code", "energy_above_hull_meV_per_atom": 20, "magnetic_order": "none"}, "notes_on_the_results": {"notes": ["The highest energy at which Ba 5p holds most of the states is −10.02 eV, and the next band begins 5.25 eV above that."]}, "run_times": {"this_property": ["Our DFT code, r²SCAN single point with density of states, 2 runs (39 atoms, 75 k-points, 363-point k-mesh for the density of states): 1.9 to 2.0 min each on 16 vCPUs (AMD EPYC).", "Of these, the runs added for the analysis of the shells (methods run: r²SCAN) used 32 vCPU-minutes.", "Of these, the runs added for the analysis of the band edges (methods run: r²SCAN) used 31 vCPU-minutes.", "A calculation may also rest on runs that weren't added for it."]}}